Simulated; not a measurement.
{"formula": "RbAgCeF6", "space_group": "P312", "property": "band gap under pressure", "method": {"name": "r²SCAN, from cells of slightly less and more volume with the shape and atoms relaxed, at 0 K", "program": "dft", "known_error": "In our tests of r²SCAN on nine mostly stiff crystals without moments, the gap's dE/d ln V was on average 1.0 eV from the measured one and its dE/dP 7 meV per GPa, though a soft crystal's error per GPa can be many times that."}, "notes": ["The remaining notes are on the crystal's structure and ground state.", "r²SCAN puts Cu's and Ag's filled d levels too high, so such a compound's gap is typically 1 to 2 eV too narrow, and can close."], "structure": {"cell": {"a": 6.191, "c": 5.795}, "sites": [["Rb", "1a", 0, 0, 0], ["Ag", "1d", "1/3", "2/3", 0.5], ["Ce", "1f", "2/3", "1/3", 0.5], ["F", "6l", 0.3818, 0.0345, 0.7077]], "relaxed_in": "r²SCAN", "starting_structure": "a calculated one from the Alexandria database"}, "values": {"gap_slope_with_pressure_meV_per_GPa": -57.7, "gap_slope_with_log_volume_eV": 1.03, "least_direct_gap_slope_with_log_volume_eV": 1.0, "hydrostatic_bulk_modulus_GPa": 17.8}, "ground_state": {"method": "r²SCAN", "program": "dft", "energy_above_hull_meV_per_atom": 83, "band_gap_eV": 1.17, "magnetic_order": "none"}, "notes_on_the_results": {"notes": ["With 2% less and more volume (steps of 0.02 in ln V), and the shape and atoms relaxed, the pressure changes by +0.37 and −0.35 GPa, which is a bulk modulus of 17.8 GPa. Each 1% of volume changes a by 0.02% and c by 0.96%.", "The r²SCAN gap changes by −20 meV when squeezed and by +21 meV when stretched, so dE/d ln V is 1.03 eV and dE/dP is −57.7 meV per GPa.", "The least direct gap changes by −20 meV when squeezed and by +20 meV when stretched, so its dE/d ln V is 1.00 eV and its dE/dP is −56.3 meV per GPa.", "The remaining notes are on the crystal's structure and ground state.", "The crystal's relaxation began in space group C2 with 9 atoms in the primitive cell, and ended within 0.03 Å of the higher symmetry of space group P312."]}, "run_times": {"this_property": ["r²SCAN relaxation in a fixed cell, 9 runs (9 atoms, 192 k-points): from 12 s (1 step) to 42 s (5 steps) on 16 vCPUs (Intel Xeon), summing to 3.4 min.", "r²SCAN single point with band energies, 3 runs (9 atoms, bands at 61 k-points): from 22 s to 23 s (both of those: 60 k-points) on 4 vCPUs (Intel Xeon), summing to 67 s.", "Together these used 59 vCPU-minutes."]}}